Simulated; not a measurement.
{"title": "HF adding across the Si–N back bond (to *NH) of (*N)₂(*NH)SiH, with H₂O as the proton's relay, on β-Si₃N₄(0001) with 6.0 NH₂ and 6.0 NH per nm²", "sort": "addition across a back bond", "process": "chemical etching, by neutral molecules or atoms in a vacuum, with no ions, light or solvent", "equation": "(*N)₂(*NH)SiH + HF(g) + H₂O(g) → (*N)₂SiHF···*NH₂ + H₂O(g)", "notation": "A star marks an atom that is bound to the rest of the solid, a dot a dangling bond, and (g) one molecule or atom in the gas.", "surface": "β-Si₃N₄(0001) with 6.0 NH₂ and 6.0 NH per nm². On the reacting Si atom, H took the place of NH₂.", "molecules": ["HF, hydrogen fluoride", "H₂O, water"], "series": [{"series": "A molecule breaks one of a surface atom's bonds (the etchant: HF; the surface: β-Si₃N₄(0001) with 6.0 NH₂ and 6.0 NH per nm²; the site: 1; the bond: to *NH (a back bond); the atom's end groups: H; the atom's bonds to the solid: 3)", "what_changes": "the proton's relay", "here": "H₂O"}, {"series": "A molecule breaks one of a surface atom's bonds (the etchant: HF; the proton's relay: H₂O; the surface: β-Si₃N₄(0001) with 6.0 NH₂ and 6.0 NH per nm²; the site: 1; the bond: to *NH (a back bond); the atom's bonds to the solid: 3)", "what_changes": "the atom's end groups", "here": "H"}, {"series": "A molecule breaks one of a surface atom's bonds (the etchant: HF; the proton's relay: H₂O; the atom's end groups: H; the atom's bonds to the solid: 3; the kind of bond: one to the solid)", "what_changes": "the surface and its site, and where an atom has unlike bonds the one that breaks", "here": "β-Si₃N₄(0001) with 6.0 NH₂ and 6.0 NH per nm²; site 1; (*N)₂(*NH)SiH; bond to *NH (a back bond)"}], "method": {"slab": "The slab was cut from the bulk crystal, with five atomic planes. Its lowest layers are held at the bulk's places, and their cut bonds are capped with H. Its top was annealed with the learned potential PET-MAD-S 1.6, and r²SCAN+rVV10 then chose among several forms. For this record DFT relaxed all but the 60 held atoms of the slab's 157 (Si₄₅N₆₈H₄₄), in a periodic cell of 13.16 by 13.16 Å at 120° (1.50 nm²) that is 25 Å high. The cell's sides and the held atoms' places were set beforehand, with our DFT code, another plane-wave PAW code.", "dft": "Plane-wave PAW DFT in VASP 6.6.1, with a cutoff of 500 eV, the Γ point alone, Gaussian smearing of 0.01 eV and a dipole correction. Each gas is one molecule in a box, at the same cutoff. The PAW datasets are VASP's F_GW_new, H_GW, N_GW_new, O_GW_new and Si, whose projectors are applied in real space on slabs. Structures were converged on r²SCAN+rVV10's own forces, to 0.03 eV/Å unless a doubt says otherwise, by our optimiser, in which a learned potential only chooses the next point. Each energy is then a single point from a fresh start, with its total moment held at a whole number. Where a closed shell on a slab had orbitals that polarise easily, or a narrow gap, a start with opposed moments was tried too, and a triplet if that won, if the gap was narrow or, in r²SCAN+rVV10, if one atom had filled and empty levels close together. A molecule with a small gap was tried at other total moments. Other methods began from r²SCAN+rVV10's moments, and on a slab kept an open shell's total. The lowest state is given, and that search can miss a lower one. The values in HSE06-D3(BJ), rev-vdW-DF2 and RPBE are such single points on r²SCAN+rVV10's structures, and not those methods' own minima or saddles. RPBE has no dispersion term, so can put a state that dispersion binds, as it does a large adsorbed molecule, far too high. Short launches in RPBE start each run, seed its spins, and print the charges of r²SCAN+rVV10's orbitals, which they then hold still. Their energies and forces, of which VASP can warn, aren't used. HSE06's exact exchange is on VASP's coarser grid (PRECFOCK = Fast), which by an estimate puts about 1% of such cases off by 0.02 to 0.05 eV, or over 10% of a small value.", "search": "Paths were searched with the potential PET-MAD (PET-MAD-S 1.6, learned from r²SCAN without spin), with D3(BJ) added. From 1 choice of reacting atoms it relaxed 179 poses with the bonds half made, tried to climb from 26 of them to saddles, and drove the bonds from 16 other starts, and found 31 paths, repeats included. 9 of the lowest paths were then tried in DFT. The record gives one that runs downhill from the gas if there is one, and otherwise the lowest, preferring those without side reactions. Each saddle has a negative curvature in DFT, and was followed down on both sides. A lower path, or another reaction altogether, may exist. Any barrier between the gas and the path's start wasn't searched for in DFT. Beside those counts, a second search from 40 new starts, with another learned potential, offered DFT two further paths. The lowest product was also sought by a second search, from new starts. Adsorbed forms were then sought again, by 350 relaxations on PET-MAD, this time also keeping those in which a proton passes to a base. Some began on the nearby NH₂ groups, which was only tried for hydrogen halides. DFT relaxed 4 of the new forms, which gave the adsorbed complex. DFT also relaxed an adsorbed form that an earlier search had met on this surface, for this step or another.", "clusters": "A value “on a cluster” is the slab's in HSE06-D3(BJ), plus the named method's less HSE06-D3(BJ)'s on H12FN3OSi2, which is cut from each structure around the reacting atoms, with H on its 7 cut bonds. A gas is its own cluster. Those runs are PySCF's, all-electron and scalar-relativistic (X2C), with density fitting and no counterpoise correction. The functionals are in x2c-TZVPPall with added diffuse functions, and the VV10 and rVV10 terms are evaluated on densities that were converged without them. CCSD(T) is on restricted Hartree–Fock orbitals in x2c-TZVPPall, with a frozen core, and without the empty natural orbitals that MP2 and HSE06 hardly fill. MP2 adds those orbitals and the step to x2c-QZVPPall with diffuse functions, without extrapolating. Whatever the cluster leaves out, such as most of a molecule's binding by dispersion, stays the hybrid's. As a test of the cut, the change from r²SCAN+rVV10 to HSE06-D3(BJ) in the barrier differs by 0.07 eV between cluster and slab, or 7% of that value. In six steps of deposition, ωB97M-V's values on a cluster lay a mean 0.07 eV (6%) from its values on the whole slab in our DFT code, mostly binding more, and 0.19 eV (25%) for one adsorption.", "zero_point_terms": "They are harmonic, from the vibrations of 12 atoms at and around the reacting bonds, with all the others held. DFT's are from central differences of 0.03 Å, which soften the turning of an X–H, so that a free H₂'s or HF's reads up to about 200i cm⁻¹. "}, "known_errors": ["Where 17 saddles from the same search were set against experiments, mostly for small molecules on silicon and metals, r²SCAN+rVV10's energy from the gas was off by 0.38 eV on average (70% of their mean size), and too low in 16. Against seven measured activation energies of eliminations from silanes, halodisilanes and germanes in the gas, r²SCAN+rVV10 with zero-point terms was off by 0.18 eV on average (8%), and missed our mark on the changes between like reactions (0.28 eV off, or about 100% of their mean size). On those molecules ωB97M-V (7%) and CCSD(T) (5%) met our marks. The highest step of one atom's removal didn't predict the measured activation energies of eight whole etches of Si and SiO₂, and missed our mark. Three of those, all by halogens or their atoms, had a stage for which no path to a stable product was found, and the other five were off by 0.8 eV on average (about 80%). These checks, and any counts of repeated searches, are from calculations in our DFT code, another code. The quickest 26 of 28 steps that were searched afresh in both codes had the same sort of outcome, though in one a search found only a part of the path. Their r²SCAN+rVV10 barriers and other energies differed by a mean 0.018 eV (under 2%), and by at most 0.05 eV but for two reaction energies (0.13 and 0.28 eV), whose searches probably found different products. The other 2 weren't compared.", "In a random 44 steps with a whole barrier, a harder search from another seed moved that by a mean 0.04 eV (3%), and lowered no highest saddle by over 0.05 eV, but in two it found only a barrier 0.3 or 0.5 eV (5 or 48%) higher. Of eight with a partial or stray path, it lowered one by 1.05 eV (75% of those barriers' mean). Of 11 with no barrier, it gave a saddle in one. ", "Energies are electronic ones, extrapolated to no smearing, with no zero-point, thermal or entropy terms and no spin–orbit coupling. They hold for this slab and coverage, and the slab's size wasn't varied for this case.", "A lower adsorbed form may still lie nearby. "], "doubts": ["The crystal's own narrow channels run straight through the slab, to its held back."], "reacting_bonds": {"mechanism_searched": "The reacting Si atom gains F, and its N gains H. The proton goes by way of H₂O, which takes it and gives up one of its own. The learned potential found no product in which those two stay apart, so they may keep a dative bond (···).", "site_and_mechanism": "by a relay", "bonds_to_form": ["Si85–F158", "O160–H159", "N99–H161"], "bonds_to_break": ["F158–H159", "O160–H161"], "bonds_free_to_break_or_stay": ["Si85–N99"]}, "outcome": "One saddle was found on the path. The step's largest rise is from the adsorbed complex to the products apart.", "values": [{"quantity": "barrier", "definition": "The energy of the saddle less that of the adsorbed complex. The path itself starts 0.24 eV above the latter, and no barrier between those two was calculated.", "eV": {"r²SCAN+rVV10": 1.06, "CCSD(T) on a cluster": 1.37, "HSE06-D3(BJ)": 1.13, "rev-vdW-DF2": 1.03, "RPBE": 1.22, "ωB97M-V on a cluster": 1.27}, "agreement": "The slab's 3 methods with dispersion span 0.10 eV, or 9% of r²SCAN+rVV10's value.", "zero_point_term_to_add_eV": {"r²SCAN+rVV10": -0.07}}, {"quantity": "saddle's energy from the gas", "definition": "The energy of the saddle less that of the reactants apart. It's negative where the saddle lies below the gas's level.", "eV": {"r²SCAN+rVV10": -0.38, "CCSD(T) on a cluster": 0.07, "HSE06-D3(BJ)": -0.18, "rev-vdW-DF2": -0.3, "RPBE": 0.57, "ωB97M-V on a cluster": -0.05}, "agreement": "The slab's 3 methods with dispersion agree on the sign, and span 0.20 eV, or 53% of r²SCAN+rVV10's value. RPBE, without dispersion, has the opposite sign to r²SCAN+rVV10. CCSD(T) on a cluster has the opposite sign to r²SCAN+rVV10.", "zero_point_term_to_add_eV": {"r²SCAN+rVV10": 0.07}}, {"quantity": "reverse barrier", "definition": "The energy of the saddle less that of the path's end.", "eV": {"r²SCAN+rVV10": 0.38, "CCSD(T) on a cluster": 0.57, "HSE06-D3(BJ)": 0.4, "rev-vdW-DF2": 0.34, "RPBE": 0.39, "ωB97M-V on a cluster": 0.56}, "agreement": "The slab's 3 methods with dispersion span 0.06 eV, or 16% of r²SCAN+rVV10's value.", "zero_point_term_to_add_eV": {"r²SCAN+rVV10": -0.17}}, {"quantity": "largest rise", "definition": "Each method's own largest rise from one state to a later one, between the reactants and the products, among the states that it calculated. In r²SCAN+rVV10 it's from the adsorbed complex to the products apart.", "eV": {"r²SCAN+rVV10": 1.36, "CCSD(T) on a cluster": 1.37, "HSE06-D3(BJ)": 1.33, "rev-vdW-DF2": 1.29, "RPBE": 1.22, "ωB97M-V on a cluster": 1.31}, "agreement": "The slab's 3 methods with dispersion span 0.07 eV, or 5% of r²SCAN+rVV10's value.", "zero_point_term_to_add_eV": {"r²SCAN+rVV10": 0.0}}, {"quantity": "adsorption energy", "definition": "The energy of the adsorbed complex less that of the reactants apart. It's negative where the gas binds, before it reacts. Only places near the reacting sites were searched.", "eV": {"r²SCAN+rVV10": -1.44, "CCSD(T) on a cluster": -1.3, "HSE06-D3(BJ)": -1.31, "rev-vdW-DF2": -1.33, "RPBE": -0.65, "ωB97M-V on a cluster": -1.32}, "agreement": "The slab's 3 methods with dispersion agree on the sign, and span 0.13 eV, or 9% of r²SCAN+rVV10's value. RPBE, without dispersion, has the same sign as r²SCAN+rVV10.", "zero_point_term_to_add_eV": {"r²SCAN+rVV10": 0.14}}, {"quantity": "reaction energy", "definition": "The energy of the products apart less that of the reactants apart. It's negative where the step releases energy. The surface after was relaxed from this path's end, and may not be in its lowest form.", "eV": {"r²SCAN+rVV10": -0.09, "CCSD(T) on a cluster": 0.06, "HSE06-D3(BJ)": 0.02, "rev-vdW-DF2": -0.03, "RPBE": 0.37, "ωB97M-V on a cluster": -0.01}, "agreement": "The slab's 3 methods with dispersion lie on both sides of zero, and span 0.11 eV. RPBE, without dispersion, has the opposite sign to r²SCAN+rVV10. CCSD(T) on a cluster has the opposite sign to r²SCAN+rVV10.", "zero_point_term_to_add_eV": {"r²SCAN+rVV10": 0.15}}, {"quantity": "reaction energy before anything leaves", "definition": "The energy of the path's end less that of the reactants apart.", "eV": {"r²SCAN+rVV10": -0.76, "CCSD(T) on a cluster": -0.5, "HSE06-D3(BJ)": -0.58, "rev-vdW-DF2": -0.64, "RPBE": 0.18, "ωB97M-V on a cluster": -0.61}, "agreement": "The slab's 3 methods with dispersion agree on the sign, and span 0.18 eV, or 24% of r²SCAN+rVV10's value. RPBE, without dispersion, has the opposite sign to r²SCAN+rVV10.", "zero_point_term_to_add_eV": {"r²SCAN+rVV10": 0.24}}, {"quantity": "desorption energy of what leaves", "definition": "The energy of the products apart less that of the path's end. It includes the surface's relaxation afterwards, and no barrier to it was searched for.", "eV": {"r²SCAN+rVV10": 0.68, "CCSD(T) on a cluster": 0.56, "HSE06-D3(BJ)": 0.6, "rev-vdW-DF2": 0.6, "RPBE": 0.19, "ωB97M-V on a cluster": 0.6}, "agreement": "The slab's 3 methods with dispersion agree on the sign, and span 0.08 eV, or 12% of r²SCAN+rVV10's value. RPBE, without dispersion, has the same sign as r²SCAN+rVV10.", "zero_point_term_to_add_eV": {"r²SCAN+rVV10": -0.09}}], "rate_constants": {"about": "log₁₀ of rates in s⁻¹ over one saddle at one site, by harmonic transition-state theory. Each takes its method's energies, and r²SCAN+rVV10's quantum vibrations of the atoms that the zero-point terms cover, with those under 50 cm⁻¹ raised to that. The spread is that of the methods with dispersion. It isn't the whole error, since tunnelling, other paths, anharmonic motion and the other atoms' entropy are left out. None is given where a barrier is too low for the theory, or from a molecule that the method binds by under 3kT. They haven't been checked against measurements, and aren't rates of growth or etching.", "tables": [{"of": "From the adsorbed complex over the saddle. The molecule can desorb instead, so this doesn't rank gases by how readily they react. The products lie above this saddle, so the whole step can be far slower.", "rates": [{"celsius": 25, "log10_per_second": {"r²SCAN+rVV10": -4.3, "CCSD(T) on a cluster": -9.5, "HSE06-D3(BJ)": -5.4, "rev-vdW-DF2": -3.8, "RPBE": -7.0, "ωB97M-V on a cluster": -7.9}, "spread_in_decades": 5.7}, {"celsius": 250, "log10_per_second": {"r²SCAN+rVV10": 2.8, "CCSD(T) on a cluster": -0.2, "HSE06-D3(BJ)": 2.2, "rev-vdW-DF2": 3.1, "RPBE": 1.3, "ωB97M-V on a cluster": 0.8}, "spread_in_decades": 3.3}, {"celsius": 600, "log10_per_second": {"r²SCAN+rVV10": 6.6, "CCSD(T) on a cluster": 4.8, "HSE06-D3(BJ)": 6.2, "rev-vdW-DF2": 6.8, "RPBE": 5.6, "ωB97M-V on a cluster": 5.4}, "spread_in_decades": 2.0}]}, {"of": "Backwards from the path's end over the saddle. The molecule can desorb instead, so this doesn't rank gases by how readily they react.", "rates": [{"celsius": 25, "log10_per_second": {"r²SCAN+rVV10": 9.1, "CCSD(T) on a cluster": 5.8, "HSE06-D3(BJ)": 8.8, "rev-vdW-DF2": 9.9, "RPBE": 9.0, "ωB97M-V on a cluster": 6.1}, "spread_in_decades": 4.1}, {"celsius": 250, "log10_per_second": {"r²SCAN+rVV10": 10.7, "CCSD(T) on a cluster": 8.9, "HSE06-D3(BJ)": 10.6, "rev-vdW-DF2": 11.2, "RPBE": null, "ωB97M-V on a cluster": 9.0}, "spread_in_decades": 2.3}, {"celsius": 600, "log10_per_second": {"r²SCAN+rVV10": 11.6, "CCSD(T) on a cluster": 10.5, "HSE06-D3(BJ)": 11.5, "rev-vdW-DF2": 11.9, "RPBE": null, "ωB97M-V on a cluster": 10.6}, "spread_in_decades": 1.4}]}]}, "notes": ["A separate search over sites and conformers found no product of this equation alone that lies more than 0.05 eV below this path's."], "states": {"about": "All of these are r²SCAN+rVV10's, unless a key names another method. An atom's number is its place in the cell, and a bonded neighbour is any atom within about 1.3 times the sum of the covalent radii, which at a saddle can be a mere contact. Energies count from the surface before the step, with any arriving gas far away. An imaginary wavenumber is from DFT's curvature along a direction that the optimiser's model gave, so its size is roughly a lower limit. Stiff vibrations are the harmonic ones above 1300 cm⁻¹, of the atoms around the reacting bonds alone. A slab's gap and edges are those of the whole thin slab at its k-points, surface states and underside included, so they aren't the material's own. Where a molecule has no bound empty level, its LUMO is a state of its box. The dipole is the whole cell's, and is positive where its positive end is on top. Bader's charges are from VASP's smooth valence density, in basins that critic2 found, and in tests lay up to 0.23 e from those of our DFT code (about 6% of Si's, and 10% of H's). ", "in_order": [{"state": "the surface before the step", "is": "a minimum", "lengths_Å": {"Si85–N99": 1.71}, "stiff_vibrations_per_cm": [2197, 3378], "bonded_neighbours_Å": {"Si85": "H157 1.48, N99 1.71, N79 1.73, N94 1.73", "N99": "H132 1.02, Si85 1.71, Si72 1.72"}, "bader_charges_e": {"Si85": 2.99, "N99": -2.02}, "gap_eV": {"r²SCAN+rVV10": 3.8, "HSE06-D3(BJ)": 4.23}, "band_edges_from_the_vacuum_eV": {"r²SCAN+rVV10": {"highest_filled": -4.33, "lowest_empty": -0.54}, "HSE06-D3(BJ)": {"highest_filled": -4.96, "lowest_empty": -0.73}}, "dipole_e_Å": 0.68, "angles_deg": {"Si85–N99–Si72": 127}}, {"state": "the first arriving gas", "is": "a molecule of HF", "lengths_Å": {"F158–H159": 0.92}, "stiff_vibrations_per_cm": [4055], "bonded_neighbours_Å": {"F158": "H159 0.92", "H159": "F158 0.92"}, "bader_charges_e": {"F158": -0.77, "H159": 0.77}, "homo_lumo_gap_eV": {"r²SCAN+rVV10": 9.72, "HSE06-D3(BJ)": 10.73}}, {"state": "the second arriving gas", "is": "a molecule of H₂O", "lengths_Å": {"O160–H161": 0.96}, "stiff_vibrations_per_cm": [1629, 3778, 3882], "bonded_neighbours_Å": {"O160": "H161 0.96, H162 0.96", "H161": "O160 0.96"}, "bader_charges_e": {"O160": -1.25, "H161": 0.62}, "homo_lumo_gap_eV": {"r²SCAN+rVV10": 7.19, "HSE06-D3(BJ)": 7.95}}, {"state": "the adsorbed complex", "is": "a minimum off the path, the lowest that was found with the gas whole, which may lie at another site", "energy_eV": -1.44, "lengths_Å": {"O160–H159": 4.1, "F158–H159": 1.03, "O160–H161": 1.01, "H159–N149": 1.46, "H161–N141": 1.73}, "stiff_vibrations_per_cm": [1667, 2069, 2210, 2948, 3385, 3819], "bonded_neighbours_Å": {"N141": "H142 1.02, H147 1.02, Si90 1.77", "N149": "H152 1.02, H155 1.02, Si92 1.76", "F158": "H159 1.03", "H159": "F158 1.03", "O160": "H162 0.96, H161 1.01", "H161": "O160 1.01"}, "bader_charges_e": {"N141": -1.6, "N149": -1.64, "F158": -0.81, "H159": 0.69, "O160": -1.32, "H161": 0.65, "sum over the atoms from the gas": -0.17}, "gap_eV": {"r²SCAN+rVV10": 3.91, "HSE06-D3(BJ)": 4.42}, "dipole_e_Å": 0.34}, {"state": "the path's start", "is": "a minimum", "energy_eV": -1.2, "lengths_Å": {"Si85–F158": 3.36, "O160–H159": 1.51, "N99–H161": 3.17, "F158–H159": 0.98, "O160–H161": 0.99, "Si85–N99": 1.72}}, {"state": "the saddle", "is": "a saddle", "energy_eV": -0.38, "lengths_Å": {"Si85–F158": 3.14, "O160–H159": 1.27, "N99–H161": 1.17, "F158–H159": 1.09, "O160–H161": 1.42, "Si85–N99": 1.81}, "angles_deg": {"H159–F158–Si85": 68, "N99–Si85–F158": 72, "F158–H159–O160": 170, "H161–O160–H159": 92, "O160–H161–N99": 159, "Si85–N99–H161": 93}, "imaginary_wavenumber_per_cm": 573, "stiff_vibrations_per_cm": [1434, 1499, 1628, 1801, 2333, 3188, 3757], "bonded_neighbours_Å": {"Si85": "H157 1.46, N94 1.69, N79 1.71, N99 1.81", "N99": "H132 1.04, H161 1.17, Si85 1.81, Si72 1.81", "F158": "H159 1.09", "H159": "F158 1.09", "O160": "H162 0.96", "H161": "N99 1.17"}, "bader_charges_e": {"Si85": 2.98, "N99": -1.9, "F158": -0.82, "H159": 0.7, "O160": -1.3, "H161": 0.55}, "gap_eV": {"r²SCAN+rVV10": 4.23, "HSE06-D3(BJ)": 4.77}, "dipole_e_Å": -0.03}, {"state": "the path's end", "is": "a minimum", "energy_eV": -0.76, "lengths_Å": {"Si85–F158": 1.81, "O160–H159": 0.98, "N99–H161": 1.06, "F158–H159": 1.7, "O160–H161": 3.06, "Si85–N99": 1.87}, "stiff_vibrations_per_cm": [1308, 1613, 1657, 2166, 2832, 3059, 3492, 3725], "bonded_neighbours_Å": {"Si85": "H157 1.48, N94 1.73, N79 1.85, N99 1.87, F158 1.81", "N99": "H132 1.04, H161 1.06, Si72 1.78, Si85 1.87", "F158": "Si85 1.81", "H159": "O160 0.98", "O160": "H162 0.97, H159 0.98", "H161": "N99 1.06"}, "bader_charges_e": {"Si85": 3.03, "N99": -1.83, "F158": -0.88, "H159": 0.68, "O160": -1.34, "H161": 0.51}, "gap_eV": {"r²SCAN+rVV10": 3.96, "HSE06-D3(BJ)": 4.51}, "dipole_e_Å": 0.27}, {"state": "the surface after the step", "is": "a minimum", "lengths_Å": {"Si85–F158": 1.72, "N99–H161": 1.05, "Si85–N99": 1.9}, "stiff_vibrations_per_cm": [1620, 2096, 2944, 3105], "bonded_neighbours_Å": {"Si85": "H157 1.49, F158 1.72, N94 1.75, N79 1.85, N99 1.90", "N99": "H132 1.04, H161 1.05, Si72 1.77, Si85 1.90", "F158": "Si85 1.72", "H161": "N99 1.05"}, "bader_charges_e": {"Si85": 3.05, "N99": -1.82, "F158": -0.88, "H161": 0.52}, "gap_eV": {"r²SCAN+rVV10": 3.79, "HSE06-D3(BJ)": 4.3}, "band_edges_from_the_vacuum_eV": {"r²SCAN+rVV10": {"highest_filled": -4.47, "lowest_empty": -0.68}, "HSE06-D3(BJ)": {"highest_filled": -5.07, "lowest_empty": -0.77}}, "dipole_e_Å": 0.55}, {"state": "the leaving gas", "is": "a molecule of H₂O", "lengths_Å": {"O160–H159": 0.96}, "stiff_vibrations_per_cm": [1629, 3778, 3881], "bonded_neighbours_Å": {"H159": "O160 0.96", "O160": "H162 0.96, H159 0.96"}, "bader_charges_e": {"H159": 0.61, "O160": -1.22}, "homo_lumo_gap_eV": {"r²SCAN+rVV10": 7.2, "HSE06-D3(BJ)": 7.95}}]}, "structures": {"about": "Positions in Å of the reacting groups and the atoms that hold them, with the vacuum along +z. The minima and saddles are r²SCAN+rVV10's. The slab is periodic in its plane, so two bonded atoms may be printed a cell apart.", "the path's start": "Si72 -1.15 2.41 11.56; N79 1.96 1.38 11.52; Si85 1.56 2.21 12.99; N94 2.19 3.80 13.15; N99 -0.14 2.41 12.96; H132 -0.40 3.19 13.57; H157 2.06 1.39 14.11; F158 0.70 2.68 16.19; H159 0.55 1.72 16.04; O160 0.21 0.29 15.74; H161 -0.69 0.37 15.33; H162 0.78 0.00 15.00", "the saddle": "Si72 -1.16 2.37 11.58; N79 1.99 1.38 11.49; Si85 1.71 2.22 12.96; N94 2.21 3.83 13.10; N99 -0.10 2.28 13.04; H132 -0.36 3.07 13.65; H157 2.24 1.41 14.05; F158 0.87 2.64 15.95; H159 0.57 1.66 15.58; O160 0.12 0.64 14.98; H161 -0.15 1.39 13.80; H162 0.84 0.04 14.74", "the path's end": "Si72 -1.19 2.41 11.51; N79 1.91 1.39 11.59; Si85 1.64 2.16 13.25; N94 2.22 3.78 13.11; N99 -0.19 2.39 12.99; H132 -0.37 3.29 13.49; H157 2.55 1.18 13.89; F158 1.11 2.37 14.98; H159 0.72 0.88 15.71; O160 0.39 -0.02 15.86; H161 -0.73 1.75 13.63; H162 0.84 -0.54 15.18"}, "run_times": ["search for the lowest product with the learned potential PET-MAD and D3(BJ), 3 runs (159 to 162 atoms): 935 to 1,006 s each on 16 vCPUs (AMD EPYC, Intel Xeon).", "search for the step's paths with the learned potential PET-MAD and D3(BJ) (162 atoms): 8,176 s on 16 vCPUs (AMD EPYC).", "starts for a second search with the learned potential PET-MAD and D3(BJ) (162 atoms): 552 s on 8 vCPUs (AMD EPYC).", "searches for saddles and their ends with a learned potential, and not DFT (162 atoms): 107 s on one shared H100.", "single points on a second search's paths with the learned potential PET-MAD and D3(BJ) (162 atoms): 421 s on 4 vCPUs (AMD EPYC).", "first guesses at the step's saddles with the learned potential PET-MAD and D3(BJ) (159 atoms): 689 s on 16 vCPUs (AMD EPYC).", "relaxations with a learned potential, and not DFT (159 atoms): 25 s on one shared H100.", "checks of the proposed structures with the learned potential PET-MAD and D3(BJ) (159 atoms): 32 s on 8 vCPUs (AMD EPYC).", "search for adsorbed complexes with the learned potential PET-MAD and D3(BJ), 3 runs (162 atoms): 686 to 1,013 s each on 16 vCPUs (AMD EPYC, Intel Xeon).", "single points of a molecule or a capped cluster in HSE06-D3(BJ), ωB97M-V, r²SCAN+rVV10, in a triple-zeta basis, in PySCF, 8 runs (2 to 19 atoms): 10 to 257 s each on 8 vCPUs (AMD EPYC, Intel Xeon).", "CCSD(T) of a molecule or a capped cluster in a triple-zeta basis, with MP2 in a quadruple-zeta one, in PySCF, 5 runs (2 to 16 atoms): 6 to 234 s each on 8 vCPUs (AMD EPYC).", "CCSD(T) of a molecule or a capped cluster in a triple-zeta basis, with MP2 in a quadruple-zeta one, in PySCF, 3 runs (19 atoms): 267 to 501 s each on 16 vCPUs (AMD EPYC)."]}